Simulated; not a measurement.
{"formula": "Ca2ZrNbN4", "space_group": "P2/m", "property": "electric field gradients and quadrupole couplings", "method": {"name": "r²SCAN", "program": "dft", "known_error": "In our tests on 74 crystals, 83 quadrupole couplings of various elements lay typically 10% from the measured ones, and within 25% four times in five, though small ones can be far off."}, "notes": ["The gradients are for atoms at rest. Vzz is the tensor's principal value of largest size. A coupling is the size of eQVzz/h, for the isotope's tabulated quadrupole moment Q (Stone, IAEA, INDC(NDS)-0833, 2021). A site's number counts its element's sites in the structure's order."], "structure": {"cell": {"a": 5.613, "b": 3.238, "c": 5.865, "beta": 108.49}, "sites": [["Ca", "1a", 0, 0, 0], ["Ca", "1e", 0.5, 0.5, 0], ["Zr", "1f", 0, 0.5, 0.5], ["Nb", "1g", 0.5, 0, 0.5], ["N", "2m", 0.2469, 0, 0.7137], ["N", "2n", 0.2683, 0.5, 0.2858]], "relaxed_in": "r²SCAN", "starting_structure": "a calculated one from the Alexandria database"}, "values": {"sites": {"Ca1": {"Vzz_1e21_V_per_m2": -2.23, "asymmetry": 0.04, "isotope": "43Ca", "quadrupole_coupling_size_MHz": 2.2, "highest_NQR_line_MHz": 0.47}, "Ca2": {"Vzz_1e21_V_per_m2": -2.58, "asymmetry": 0.0, "isotope": "43Ca", "quadrupole_coupling_size_MHz": 2.54, "highest_NQR_line_MHz": 0.545}, "Zr": {"Vzz_1e21_V_per_m2": 1.93, "asymmetry": 0.32, "isotope": "91Zr", "quadrupole_coupling_size_MHz": 8.22, "highest_NQR_line_MHz": 2.42}, "Nb": {"Vzz_1e21_V_per_m2": -2.6, "asymmetry": 0.8, "Vzz_axis": "towards a neighbouring N", "isotope": "93Nb", "quadrupole_coupling_size_MHz": 20.2, "highest_NQR_line_MHz": 3.18}, "N1": {"Vzz_1e21_V_per_m2": 0.49, "asymmetry": 0.1, "isotope": "14N", "quadrupole_coupling_size_MHz": 0.241, "highest_NQR_line_MHz": 0.187}, "N2": {"Vzz_1e21_V_per_m2": -0.7, "asymmetry": 0.69, "isotope": "14N", "quadrupole_coupling_size_MHz": 0.347, "highest_NQR_line_MHz": 0.321}}}, "ground_state": {"method": "r²SCAN", "program": "dft", "energy_above_hull_meV_per_atom": 15, "magnetic_order": "none"}, "notes_on_the_results": {"notes": ["By Löwdin's projections, Nb's d orbitals hold 3.52 electrons, and dxy + dx²−y² − (dxz + dyz)/2 − dz² is +0.02, with z along the axis of Vzz. These counts move charge from anions to cations, so they compare only between sites with like neighbours, and to about 0.03 electron. A positive imbalance makes Vzz more positive, but uneven p orbitals, which aren't counted, often outweigh it.", "At Ca1, Ca2, Zr, N1 and N2, a coarser mesh of k-points may change the gradient by up to a quarter, or by 0.04 × 10²¹ V/m² where it is small."]}, "run_times": {"this_property": ["r²SCAN single point with electric field gradients, 2 runs (8 atoms): 12 s (1,760 k-points) and 23 s (3,888 k-points) on 16 vCPUs (AMD EPYC).", "r²SCAN single point (8 atoms, 896 k-points): 14 s on 16 vCPUs (AMD EPYC).", "Together these used 13 vCPU-minutes."]}}